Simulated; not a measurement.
{"formula": "BaAu2Si2", "space_group": "P4/nmm", "property": "Bader charges", "method": {"name": "r²SCAN, with Bader's analysis of the density", "program": "our DFT code", "known_error": "In our tests on over 100 crystals, our DFT code's and VASP's mean charges of an element differed by 0.01 e in the median, and by about 0.3 e at most, in perchlorates, where our DFT code's match a calculation with all the electrons."}, "notes": ["Sites are numbered by element in the order of the structure's list, and are given only where an element's atoms differ by 0.05 e or more.", "A Bader charge is not an oxidation state: in a salt it's usually smaller, and in an alloy it also counts how the atoms share the space.", "Our own script averages the atoms' charges, and gives any maximum of the density on a bond between two like atoms of a non-metal or metalloid to those atoms.", "Electrons between the atoms, as in an electride, count as an atom's unless the density has a maximum there.", "The values leave out spin–orbit coupling."], "caution": "The crystal's structure or ground state is in some doubt; see the notes after the results.", "structure": {"origin_choice": 2, "cell": {"a": 4.524, "c": 10.427}, "sites": [["Ba", "2c", 0.25, 0.25, 0.2519], ["Au", "2a", 0.75, 0.25, 0], ["Au", "2c", 0.25, 0.25, 0.6196], ["Si", "2b", 0.75, 0.25, 0.5], ["Si", "2c", 0.25, 0.25, 0.8747]], "relaxed_in": "r²SCAN", "starting_structure": "a calculated one from the Open Quantum Materials Database"}, "values": {"mean_charges_e": {"Ba": 1.29, "Au": -0.95, "Si": 0.31}, "charges_of_unlike_sites_e": {"Au1": -0.79, "Au2": -1.12, "Si1": 0.36, "Si2": 0.26}, "mean_basin_volumes_Å3": {"Ba": 23.9, "Au": 24.4, "Si": 16.9}}, "ground_state": {"method": "r²SCAN", "program": "our DFT code", "energy_above_hull_meV_per_atom": 65, "magnetic_order": "none"}, "notes_on_the_results": {"notes": ["The remaining notes are on the crystal's structure and ground state.", "Another structure of this formula, one built by analogy with a form of BaAu₂Ge₂, in space group I4/mmm, lies 6 meV per atom below the crystal."]}, "run_times": {"this_property": ["Our DFT code, r²SCAN single point with Bader charges (10 atoms, 432 k-points): 29 s on 4 vCPUs (Intel Xeon)."]}}